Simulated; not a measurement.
{"formula": "Ba5OS4", "space_group": "I4", "property": "Raman spectrum", "method": {"name": "harmonic modes at Γ, from force constants by displacements in r²SCAN+rVV10, and Born charges and Raman tensors by perturbation theory in r²SCAN, with Placzek's formula for a powder's areas at 532 nm and 300 K, off resonance", "program": "The DFT code, with our own scripts for the modes, their symmetries and their areas", "known_error": "In our tests on 40 insulators, half of 110 measured Raman lines were met within 1.4%, and nine in ten within 7%; the line of largest area was the one that is measured strongest in 8 of 10 crystals (whose spectra we took from memory), and no efficiency was set against a measured one."}, "notes": ["Strongest means of largest area. Widths aren't calculated, and a narrow line may stand taller.", "Only a few kinds of bond are examined in naming a mode's motion, so it may also stretch others.", "Stability away from Γ wasn't calculated.", "The remaining notes are on the crystal's structure and ground state.", "The gap in r²SCAN+rVV10 is typically 20 to 30% too narrow, by our tests."], "caution": "Some of these results are doubtful; see the notes after them.", "structure": {"cell": {"a": 9.801, "c": 6.342}, "sites": [["Ba", "2a", 0, 0, 0], ["Ba", "8c", 0.0901, 0.2789, 0.4544], ["O", "2a", 0, 0, 0.4013], ["S", "8c", 0.0945, 0.3002, 0.9507]], "relaxed_in": "r²SCAN+rVV10", "starting_structure": "a calculated one from the Alexandria database"}, "values": {"lines_allowed_by_symmetry": 20, "strongest_line_cm-1": 65, "strongest_line_percent_of_area": 24, "strongest_line_efficiency_1e-9_per_cm_per_sr": 45, "total_efficiency_1e-9_per_cm_per_sr": 190, "lines": [{"frequency_cm-1": 51, "symmetry": "B", "area_percent_of_strongest": 13, "kinetic_energy_and_motion": "Ba 100%"}, {"frequency_cm-1": 65, "symmetry": "E", "area_percent_of_strongest": 100, "kinetic_energy_and_motion": "Ba 79%; stretches Ba–O"}, {"frequency_cm-1": 76, "symmetry": "B", "area_percent_of_strongest": 1, "kinetic_energy_and_motion": "Ba 89%"}, {"frequency_cm-1": 80, "symmetry": "E", "area_percent_of_strongest": 29, "kinetic_energy_and_motion": "Ba 88%"}, {"frequency_cm-1": 82, "symmetry": "A", "area_percent_of_strongest": 34, "kinetic_energy_and_motion": "Ba 99%"}, {"frequency_cm-1": 91, "symmetry": "A", "area_percent_of_strongest": 41, "kinetic_energy_and_motion": "Ba 96%"}, {"frequency_cm-1": 105, "symmetry": "E", "area_percent_of_strongest": 7, "kinetic_energy_and_motion": "Ba 93%"}, {"frequency_cm-1": 106, "symmetry": "A", "area_percent_of_strongest": 13, "kinetic_energy_and_motion": "Ba 97%"}, {"frequency_cm-1": 116, "symmetry": "B", "area_percent_of_strongest": 1, "kinetic_energy_and_motion": "Ba 94%"}, {"frequency_cm-1": 146, "symmetry": "E", "area_percent_of_strongest": 16, "kinetic_energy_and_motion": "S 55%, Ba 25%, O 20%"}, {"frequency_cm-1": 160, "symmetry": "A", "area_percent_of_strongest": 4, "kinetic_energy_and_motion": "S 79%, Ba 21%"}, {"frequency_cm-1": 162, "symmetry": "A", "area_percent_of_strongest": 23, "kinetic_energy_and_motion": "S 99%"}, {"frequency_cm-1": 174, "symmetry": "E", "area_percent_of_strongest": 6, "kinetic_energy_and_motion": "S 85%"}, {"frequency_cm-1": 175, "symmetry": "B", "area_percent_of_strongest": 4, "kinetic_energy_and_motion": "S 89%"}, {"frequency_cm-1": 180, "symmetry": "E", "area_percent_of_strongest": 35, "kinetic_energy_and_motion": "O 43%, S 42%, Ba 16%; stretches Ba–O"}, {"frequency_cm-1": 185, "symmetry": "B", "area_percent_of_strongest": 2, "kinetic_energy_and_motion": "S 98%"}, {"frequency_cm-1": 208, "symmetry": "B", "area_percent_of_strongest": 5, "kinetic_energy_and_motion": "S 95%"}, {"frequency_cm-1": 219, "symmetry": "A", "area_percent_of_strongest": 33, "kinetic_energy_and_motion": "S 64%, O 33%"}, {"frequency_cm-1": 223, "symmetry": "E", "area_percent_of_strongest": 24, "kinetic_energy_and_motion": "S 78%, O 18%"}, {"frequency_cm-1": 253, "symmetry": "A", "area_percent_of_strongest": 30, "kinetic_energy_and_motion": "O 64%, S 34%; stretches Ba–O"}], "optical_modes_by_where_symmetry_allows_them": {"Raman": "6B", "Raman and infrared": "7A + 7E"}, "mean_electronic_permittivity": 4.37}, "ground_state": {"method": "r²SCAN+rVV10", "program": "dft", "energy_above_hull_meV_per_atom": 62, "magnetic_order": "none"}, "notes_on_the_results": {"notes": ["For the three strongest lines, the sites with at least 15% of the kinetic energy are: Ba2 (69%) in the E line at 65 cm⁻¹; Ba2 (57%) and Ba1 (39%) in the A line at 91 cm⁻¹; O (43%) and S (42%) in the E line at 180 cm⁻¹. An element's sites are numbered in the structure's order.", "With a least direct gap of only 2.65 eV in r²SCAN+rVV10, the Raman strengths are rough, and in our test a gap of 1.2 eV gave ZnO the wrong strongest line. They grow fast as a gap narrows, so any error in the gap shows in them, and a laser of 2.33 eV that is near the real gap, or above it, gives other strengths, by resonance.", "Polar modes are given at their transverse frequencies, with only the Raman area that is scattered within about 15 cm⁻¹ of those. Their longitudinal and oblique waves scatter at other frequencies, up to 307 cm⁻¹, and are left out of the lines, the total and the shares."]}, "run_times": {"this_property": ["r²SCAN+rVV10 finite-difference Γ-point phonons with their ground state (10 atoms, 45 k-points): 44 s on 16 vCPUs (AMD EPYC).", "r²SCAN DFPT permittivity and Born charges with their ground state (10 atoms, 45 k-points, further k-points of its own for the field's response): 23 s on 4 vCPUs (Intel Xeon 6975P-C).", "r²SCAN DFPT Raman tensors and χ⁽²⁾ with their ground state (10 atoms, 4×4×4 k-mesh, further k-points of its own for the field's response): 1.9 min on 16 vCPUs (Intel Xeon).", "Together these used 43 vCPU-minutes."]}}